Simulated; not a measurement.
{"formula": "La6Ge3N2", "space_group": "I4/mmm", "property": "orbital make-up of the electronic states", "method": {"name": "r²SCAN, with Löwdin's projections of the states", "program": "our DFT code", "known_error": "In our tests on 61 crystals, our DFT code and VASP agreed within 0.05 eV on a centre and 1 point on a share nine times in ten, but another choice of orbitals often changes a share by 10 to 60% of itself, and typically moves a centre by 0.1 eV, or by 0.3 for an early metal's d and 0.7 for a metal's p."}, "notes": ["Our DFT code projects the states on free atoms' orbitals, made orthogonal by Löwdin's method, and our own script averages over energy, so counts and shares are approximate.", "A shell's centre is the mean energy of the middle 80% of its filled states, over all its element's atoms, and its marks are the means around their 10% and 90% points. Its count includes its share of the bonds, so a formally empty shell has one too.", "What a shell has below the lowest energy that is counted, as in the 2s bands of N, O and F, is left out, so its count can be short.", "Energies are from the Fermi level, and states are counted down to −12 eV, or −17 for Ge 4s. A shell may have gaps between its marks, so its centre is a mean and needn't be a level. Weight in a distant band can pull a mark far out, and the centre too.", "Densities of states are of both spins, and are converged to about 5%, except beside narrow peaks and in dips. Those at the Fermi level are averaged over about 0.1 eV, so beside a steep edge they take in its tail.", "The rest of the states lies in shells that aren't named, such as most elements' outer s, or in no orbital, as between the atoms. Most metals' empty p shells aren't projected on, so their neighbours' counts and shares take in part of that weight.", "The d shell of La is wide enough to take in part of the neighbours' states, so its weight in the filled states and at the Fermi level can be too high.", "The f shell of La is empty in the free atom, so its count is mixed in from other states, and its weight in the filled states and at the Fermi level depends much on the projection."], "caution": "The crystal's structure or ground state is in some doubt; see the notes after the results.", "values": {"filled_shells": {"La 5d": {"electrons_per_atom": 1.7, "centre_eV": -2.02, "lower_mark_eV": -5.5, "upper_mark_eV": -0.6}, "La 4f": {"electrons_per_atom": 0.2, "centre_eV": -1.67, "lower_mark_eV": -3.6, "upper_mark_eV": -0.4}, "Ge 4s": {"electrons_per_atom": 1.4, "centre_eV": -7.45, "lower_mark_eV": -7.7, "upper_mark_eV": -6.9}, "Ge 4p": {"electrons_per_atom": 3.1, "centre_eV": -1.17, "lower_mark_eV": -2.2, "upper_mark_eV": -0.5}, "N 2p": {"electrons_per_atom": 3.9, "centre_eV": -2.86, "lower_mark_eV": -3.7, "upper_mark_eV": -1.7}}, "states_at_the_fermi_level_per_eV_per_atom": 0.2, "mean_states_per_eV_per_atom_in_ranges_from_the_fermi_level": {"−1.5 to 0 eV": 0.75, "−0.3 to 0 eV": 0.19, "0 to 0.3 eV": 0.16, "0 to 1.5 eV": 0.52}, "shares_at_the_fermi_level_percent": {"Ge 4p": 42, "La 5d": 39, "La 4f": 11, "N 2p": 3, "Ge 4s": 1, "the rest": 5}, "states_at_the_fermi_level_per_eV_per_atom_of_its_element": {"La 5d": 0.14, "La 4f": 0.04, "Ge 4s": 0.004, "Ge 4p": 0.3, "N 2p": 0.032}}, "structure": {"cell": {"a": 4.899, "c": 25.032}, "sites": [["La", "4e", 0, 0, 0.3006], ["La", "8g", 0, 0.5, 0.0841], ["Ge", "2a", 0, 0, 0], ["Ge", "4e", 0, 0, 0.1729], ["N", "4e", 0, 0, 0.3936]], "relaxed_in": "r²SCAN", "starting_structure": "a calculated one from the Alexandria database"}, "ground_state": {"method": "r²SCAN", "program": "our DFT code", "energy_above_hull_meV_per_atom": 38, "magnetic_order": "none"}, "notes_on_the_results": {"notes": ["Within 1.5 eV of the Fermi level the density of states, per eV and atom and averaged over about 0.1 eV, is highest (1.26) at −0.95 eV. It stays above half of that from −1.93 to −0.43 eV, which reaches beyond those 1.5 eV. Within 1.5 eV of the Fermi level it is lowest (0.15) at +0.10 eV.", "The remaining notes are on the crystal's structure and ground state.", "The ground state's bands, in r²SCAN, touch or overlap only slightly, and that functional can close a real gap."]}, "run_times": {"this_property": ["Our DFT code, r²SCAN single point with density of states (11 atoms, 8×8×8 k-mesh, 14×14×14 k-mesh for the density of states): 47 s on 16 vCPUs (AMD EPYC)."]}}